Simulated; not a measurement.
{"formula": "Cu2NiGe", "space_group": "I4/mmm", "property": "optical response and colour of a metal", "method": {"name": "r²SCAN", "program": "dft", "known_error": "In our tests on 21 metals, its reflectance near 633 nm missed the measured one by 4 percentage points in the median, but by 19 to 28 in copper, TiN and AuAl₂, and in an earlier test by 38 in VN."}, "notes": ["The spectrum is that of independent particles, without local fields or spin–orbit coupling. The free electrons' damping isn't calculated, but taken as 0.1 eV. The transitions between bands are smeared by 0.1 eV, and their lifetimes, which would smooth peaks and dips, are left out.", "A reflectance is a flat surface's at normal incidence, and the colour is that of its mirror reflection in daylight. They and ε are means over polarisations. The film is free-standing and has that mean ε, and the sunlight is AM1.5G. The sphere is far smaller than the wavelength, and a value for a range is a mean over photon energy.", "r²SCAN puts the filled d bands of Cu too high, so any transitions from them begin too low, in a true metal by some tenths of an eV.", "The lowest plasmon is taken as the first energy at which ε₁ rises through zero with an ε₂ under 2, or under 5 if that zero is sharp. The strongest peak of energy loss can lie far higher. Over 8 eV ε₁ often grazes zero, so the plasmon can be many eV wide, and another zero could have counted. Its energy hasn't been tested against measurement."], "structure": {"cell": {"a": 3.508, "c": 7.697}, "sites": [["Cu", "4d", 0, 0.5, 0.25], ["Ni", "2a", 0, 0, 0], ["Ge", "2b", 0, 0, 0.5]], "relaxed_in": "r²SCAN", "starting_structure": "a calculated one from the Alexandria database"}, "values": {"unscreened_plasma_energy_of_free_electrons_eV": 7.08, "least_unscreened_plasma_energy_over_polarisations_eV": 5.72, "polarisation_of_plasmon_and_onset": "across c", "lowest_plasmon_eV": 17.68, "interband_onset_eV": null, "reflectance_percent": {"450 nm": 55, "550 nm": 60, "633 nm": 66, "650 nm": 68}, "permittivity_at_633_nm": {"ε1": -10, "ε2": 15}, "interband_ε2": {"0.5 eV": 15, "0.75 eV": 14, "1 eV": 25, "1.25 eV": 27, "1.5 eV": 26, "2 eV": 14, "3 eV": 8.4, "5 eV": 8.9}, "plasmonic_quality_−ε1/ε2_at_633_nm": 0.7, "colour_CIELAB": {"L*": 82, "a*": 0, "b*": 5, "C*": 5}, "sunlight_absorbed_by_an_opaque_piece_percent": 31, "daylight_through_a_10_nm_film_percent": 29, "width_of_hyperbolic_range_eV": 0.0, "absorption_of_a_small_sphere_in_water_um2_per_um3": {"400 to 700 nm": 22, "700 to 1350 nm": 3.9}, "mean_interband_ε2_from_800_to_2500_nm": 22}, "ground_state": {"method": "r²SCAN", "program": "dft", "energy_above_hull_meV_per_atom": 84, "magnetic_order": "none"}, "notes_on_the_results": {"notes": ["The free electrons' plasma energy is 7.08 eV (7.7 across c and 5.7 along c). The plasmon is given for light polarised across c, where the crystal conducts best. That polarisation's ε₁ first rises through zero at 3.81 eV, but with an ε₂ of 7.0 that is too damped to count as a plasmon. The lowest zero that is sharp, or has little loss, is the plasmon at 17.68 eV.", "Up to 8 eV, the mean ε₂ of the transitions between bands has local peaks of 28 at 1.3 eV and 10 at 5.2 eV. For light polarised across c, the ε₂ of the transitions between bands is already over 1 at 0.3 eV, the lowest energy that is looked at, so no onset is given. A clear window, in which it stays under 1 just above the plasmon, is looked for only where the plasmon lies under 5 eV.", "The absorption of a small sphere of it in water has no strong, clear peak between 0.5 and 5 eV, but rises to 50 μm² per μm³ by 5 eV. The sphere's plasmon needs ε₁ near −3.5 and a small ε₂.", "From 4.12 eV to 5.21 eV, ε₁ is negative for one polarisation and positive for another, and that is the widest of several such stretches. But to count as hyperbolic it has to be larger in size than ε₂ in both, and no such range is 0.05 eV wide. Within that stretch it comes nearest at 4.49 eV, where ε is 1.4 + 8.7i across c and −1.6 + 10i along c."]}, "run_times": {"this_property": ["r²SCAN single point with independent-particle optics (4 atoms, 1,152 k-points, 288-point k-mesh for the optics, 58 bands, k·p interpolation between the k-points): 39 s on 4 vCPUs (Intel Xeon)."]}}